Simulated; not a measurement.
{"formula": "Li4CrSiO6", "space_group": "C2", "property": "refractive index and optical absorption", "method": {"name": "r²SCAN+U by independent particles, moved to HSE06's gap, without excitons, local fields, phonons or spin–orbit coupling", "program": "dft", "known_error": "We have no test on magnets, and in our tests on 54 other crystals with direct gaps over 1.2 eV, it missed the refractive index measured below the gap by 3% on average."}, "notes": ["The onsets share the error of HSE06's gap. In our tests on 44 magnetic insulators of 3d metals, HSE06 missed the measured gap, mostly an edge of absorption, by 0.7 eV on average, and was usually too wide.", "Coordinates of k are in the reciprocal axes of the conventional cell.", "The remaining notes are on the crystal's structure and ground state.", "r²SCAN+U can choose the wrong magnetic order, or give one to a crystal that really has none."], "caution": "Some of these results are doubtful; see the notes after them.", "structure": {"cell": {"a": 4.895, "b": 8.338, "c": 4.989, "beta": 110.11}, "sites": [["Li", "2a", 0, 0, 0], ["Li", "2a", 0, 0.3171, 0], ["Li", "2a", 0, 0.6524, 0], ["Li", "2b", 0, 0.1507, 0.5], ["Cr", "2b", 0, 0.4817, 0.5], ["Si", "2b", 0, 0.8229, 0.5], ["O", "4c", 0.2092, 0.6647, 0.7189], ["O", "4c", 0.2319, 0.8356, 0.2839], ["O", "4c", 0.2393, 0.9693, 0.7208]], "relaxed_in": "r²SCAN+U (U = 1 eV on Cr)", "starting_structure": "a calculated one from the Open Quantum Materials Database"}, "values": {"refractive_index_at_long_wavelengths": 1.96, "electronic_permittivity": 3.85, "refractive_index_at_589_nm": 2.05, "refractive_index_at_589_nm_by_polarisation": {"along c": 1.89, "along b": 2.11, "perpendicular to the bc plane": 2.16}, "birefringence_at_long_wavelengths": 0.189, "birefringence_at_589_nm": 0.275, "abbe_number": null, "onset_of_direct_absorption_at_1_per_μm_eV": 2.44, "onset_above_band_gap_eV": 0.04, "onset_of_direct_absorption_at_10_per_μm_eV": 3.71, "direct_absorption_at_589_nm_per_μm": 0, "efficiency_of_an_ideal_solar_cell_0.5_μm_thick_by_direct_absorption_percent": 12.5}, "ground_state": {"method": "r²SCAN+U", "program": "dft", "energy_above_hull_meV_per_atom": 53, "magnetic_order": "ferromagnetic", "kind_of_order_is_decided_in_this_method": false}, "notes_on_the_results": {"notes": ["Every transition is moved up by 1.61 eV, which makes the least direct gap 2.41 eV, as in HSE06. That is also its band gap.", "The transition across r²SCAN+U's least direct gap, at the zone-boundary point k = (0, 1, 0), is weak: its Kane energy 2|p|²/m is 0.05 eV, as a mean over polarisations. No transition at that point up to 3.0 eV higher has a mean Kane energy of 1 eV.", "Some polarisation reaches 1 per μm at 2.41 eV, and at 2.72 eV all of them do, a spread of 0.32 eV. The first polarisation lies nearly perpendicular to the bc plane and the last at 5° from c, 89° apart.", "Up to 9 eV, the mean ε₂, smoothed by 0.1 eV, has 6 peaks, of which the lowest in energy and the most prominent are 1.1 at 3.0 eV, 1.4 at 3.8 eV, 4.1 at 6.5 eV and 5.4 at 7.8 eV.", "The mean index rises by 0.1305 from 656 to 486 nm, for an Abbe number of 8.1, which doesn't count, since the crystal absorbs at or near those wavelengths.", "The mean indices, the absorption, its onsets and the efficiency are from n and k averaged over the three principal polarisations, whose permittivities are the eigenvalues of the complex tensor. The electronic permittivity is the mean of those eigenvalues in the static limit, and so needn't be the mean index squared.", "Sunlight (AM1.5G) offers 7.4 mA/cm² above the band gap of 2.41 eV, of which a film 500 nm thick on a mirror, with no reflection at its front, absorbs 6.4. With only the radiative loss of a perfect absorber with that gap, a film's efficiency would be 12.5%. That is as uncertain as the absorption near the edge.", "The shift exceeds the gap that it corrects, so the strength of the absorption near the edge is uncertain. Where that absorption is strong, the index is uncertain too, even at long wavelengths. In a magnet one shift for all transitions is crude, and those within an ion's own shell, which colour many such crystals, are missing.", "The remaining notes are on the crystal's structure and ground state.", "The magnetic order is undecided, since the lowest states are too close to rank with confidence.", "The gap depends on the order: in r²SCAN+U and on the same k-points, another state, with opposed spins and no net moment, has a gap that is 0.23 eV wider.", "In our tests on oxides of tetravalent or pentavalent Cr, so narrow a gap in r²SCAN with a U was typically a quarter of HSE06's. So it may be several times too narrow, though the only one that we could set against measurement was too wide."]}, "run_times": {"this_property": ["HSE06 single point with band energies (12 atoms, 84 k-points, bands at 4 k-points, spin-polarised): 60 s on 16 vCPUs (Intel Xeon).", "r²SCAN+U single point with independent-particle optics (12 atoms, 8×8×8 k-mesh, 66 bands, k·p interpolation between the k-points, spin-polarised): 42 s on 16 vCPUs (Intel Xeon).", "r²SCAN+U single point with independent-particle optics (12 atoms, 8×8×8 k-mesh, 1 k-point for the optics, 20 empty bands, spin-polarised): 46 s on 16 vCPUs (Intel Xeon).", "Together these used 39 vCPU-minutes."]}}